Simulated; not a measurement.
{"step": "CCHCHCHC* → CCHCCHC* + H*", "face": "Ni(111)", "about": "Part of a network of reactions for the thermal atomic layer deposition of Ni on itself. The slab was cut from the crystal at rev-vdW-DF2's lattice (a = 3.497 Å), and is 6.1 Å thick, with its lowest 50% of atoms held. It's a magnet in rev-vdW-DF2, with up to 0.7 μB on an atom, and the learned potentials that proposed its structures take no spin. In rev-vdW-DF2's tests of this slab with Cl, CO and an adatom, a finer k-mesh than the energies' moved an energy of adsorption by up to 0.01 eV (0.8%), a wider cell (where the site was the same) by 0.007 eV (0.4%), and more held layers by 0.01 eV (0.6%), where the percentages are of those energies' mean size. r²SCAN+rVV10 makes the clean slab a stronger magnet than rev-vdW-DF2 does (0.81 μB an atom against 0.65), and can stand apart on it: counted from CH₄ and H₂, it puts a C atom 0.48 eV higher, against at most 0.13 on the pure metals without spin.", "method": "Plane-wave PAW DFT in our DFT code. rev-vdW-DF2 made the structures and vibrations, from starts that learned potentials proposed, and r²SCAN+rVV10, optB88-vdW and RPBE are single points on those structures. optB88-vdW is close kin to rev-vdW-DF2, so their agreement shows little, and RPBE has no dispersion, so it binds large fragments too weakly. A star marks what is adsorbed. Each fragment is alone in its cell on a clean face, where a film that grows is crowded and rough. Energies are electronic, with no zero-point energy unless they say so. The slab is Ni64, with its lowest 32 atoms held, in a cell of 0.85 nm² by 22.5 Å, with a dipole correction. Its k-mesh is 2×2 shifted for structures and 3×3 shifted for energies, which are extrapolated from a Gaussian smearing of 0.2 eV. Each energy had a search for lower electronic states. rev-vdW-DF2's also tested for a magnet, and the other methods have spin only where it found one. Wavenumbers are with the slab held still, so by the reduced mass the stretch of a bond to one of its atoms is too low, by up to about half where that atom is much the lighter. Reactants and products are each at their lowest found, and apart, from runs that aren't among those timed here. Atoms count as bonded within 1.22 times the sum of their covalent radii plus 0.1 Å, and hollows of different stacking aren't told apart.", "search": "The learned potential PET-MAD began 18 scans and 40 guesses with the bonds half made, and refined the lowest, which it also tried at 24 other places. Another learned potential climbed from 32 copies of the lowest tops. DFT tried 2 of the lowest paths, and a lower one may exist. Moves between sites and conformers are taken to be faster than the step. One calculator jumped between all these structures, which is the likely cause of any warning on its trajectory's energy.", "known_errors": ["Against 15 barriers of small molecules on Ru, Rh, Ir and NiAl, derived from measurements (three are those of functionals that match molecular beams, one of them RPBE), the mean absolute error was 0.41 eV (46% of the mean size) in rev-vdW-DF2, 0.50 (55%) in r²SCAN+rVV10, 0.35 (39%) in optB88-vdW and 0.16 (18%) in RPBE. On average rev-vdW-DF2 put the 7 from the gas 0.56 eV (77%) too low, the 5 splittings on the surface 0.29 eV (31%) too low and the 3 recombinations 0.28 eV (22%) too high. In rev-vdW-DF2, 29 differences between them of over 0.2 eV (0.87 on average) were 58% off, and 86% had the right sign. So rev-vdW-DF2 missed our pass mark (0.2 eV and 25%, with differences under 50% off and 85% right in sign). RPBE met it. Trends between faces are barely tested. No measured case had a halogen, a precursor or a large ligand, or was on Mo or a silicide.", "A random 162 steps were searched again on PET-MAD alone, about three times as hard and from another seed. In rev-vdW-DF2 its top was over 0.1 eV lower (about 14% of a typical barrier) in 24, and that much higher in 11. Only 10 of the lower ones were converged saddles that lead to the products, and those were at most 0.5 eV lower.", "As a test of the program alone, VASP made r²SCAN+rVV10 single points on the same structures for 1099 steps of smaller fragments without spin. Its barriers differed from our DFT code's by a mean 0.004 eV (0.6% of their mean size), and by at most 0.03."], "outcome": "The top is a saddle that was converged on DFT's forces, with a negative curvature along its mode. DFT relaxations from its two sides gave the structures before and after it. Those could stop at 0.05 eV/Å, so either may be a shelf and no true minimum.", "top_above_the_reactants_eV": {"rev-vdW-DF2": 1.23, "r²SCAN+rVV10": 1.12, "optB88-vdW": 1.42, "RPBE": 1.68, "range": "0.56 eV, 41% of their mean size (0.30 eV without RPBE)"}, "reaction_energy_eV": {"rev-vdW-DF2": 0.67, "r²SCAN+rVV10": 0.57, "optB88-vdW": 0.84, "RPBE": 1.11, "range": "0.54 eV, 68% of their mean size (0.27 eV without RPBE)", "signs": "agree"}, "rates": {"about": "By transition-state theory, at kT/h over the highest in free energy of the top and the two sides, with no tunnelling, diffusion or count of equivalent paths. Where two fragments meet, a constant is per site, and is to be multiplied by both coverages. The adsorbate's atoms vibrate harmonically on a rigid slab, with imaginary modes and those under 50 cm⁻¹ raised to that, which understates the entropy of what is loosely bound.", "°C": [200, 300, 400], "forward": {"rev-vdW-DF2_zero_point_change_to_the_top_eV": -0.18, "rev-vdW-DF2_prefactor_over_the_top_at_300_°C_per_s": "3.5e+12", "log10_rate_constant_per_s": {"rev-vdW-DF2": [1.4, 3.4, 4.8], "r²SCAN+rVV10": [2.5, 4.3, 5.6], "optB88-vdW": [-0.7, 1.7, 3.3], "RPBE": [-3.4, -0.6, 1.4], "range": [5.9, 4.9, 4.2], "range_without_RPBE": [3.2, 2.6, 2.3]}}, "backward": {"rev-vdW-DF2_zero_point_change_to_the_top_eV": -0.03, "rev-vdW-DF2_prefactor_over_the_top_at_300_°C_per_s": "1.1e+13", "log10_rate_constant_per_s": {"rev-vdW-DF2": [7.3, 8.4, 9.1], "r²SCAN+rVV10": [7.4, 8.4, 9.2], "optB88-vdW": [7.1, 8.2, 8.9], "RPBE": [7.3, 8.3, 9.1], "range": [0.3, 0.2, 0.3], "range_without_RPBE": [0.3, 0.2, 0.3]}}}, "in_rev-vdW-DF2": {"apart": {"CCHCHCHC*": "C to 3 Ni (×2)", "CCHCCHC*": "C to 3 Ni (×3); C to 1 Ni (×2)", "H*": "H to 3 Ni"}, "along_the_path": {"before": {"eV_against_the_top_on_the_structures_mesh": -0.45, "parting_C4–H5_Å": 1.14, "bonded": "C to 3 Ni (×2); C to 1 Ni (×3); H to 1 Ni"}, "top": {"eV_against_the_top_on_the_structures_mesh": 0.0, "parting_C4–H5_Å": 1.69, "bonded": "C to 3 Ni (×3); C to 1 Ni (×2); H to 1 Ni"}, "after": {"eV_against_the_top_on_the_structures_mesh": -0.53, "parting_C4–H5_Å": 2.75, "bonded": "C to 3 Ni (×3); C to 1 Ni (×2); H to 3 Ni"}}, "at_the_top": {"bonds_to_the_slab_Å": {"C1–Ni(s)": [1.83, 1.85, 1.92], "C2–Ni(s)": [2.08], "C4–Ni(s)": [1.92, 2.25, 2.26], "H5–Ni(s)": [1.5], "C6–Ni(s)": [2.07], "C8–Ni(s)": [1.83, 1.85, 1.92]}, "own_bonds_Å": {"C1–C2": 1.42, "C2–H3": 1.1, "C2–C4": 1.45, "C4–C6": 1.45, "C6–H7": 1.1, "C6–C8": 1.42}, "bader_charge_e": -1.09, "bader_charges_e": {"C1": -0.43, "C2": -0.07, "H3": 0.06, "C4": -0.2, "H5": -0.02, "C6": -0.07, "H7": 0.06, "C8": -0.43}, "work_function_eV": {"clean": 5.33, "with_it": 4.76}, "d_band_centre_of_the_bonded_atoms_when_clean_eV": -1.46, "moment_of_the_cell_μB": {"clean": 41.45, "with_it": 38.08}, "largest_move_of_a_slab_atom_Å": 0.18, "wavenumbers_cm-1": "826i 237 245 284 409 417 425 435 472 505 511 582 615 785 817 1036 1097 1146 1194 1278 1302 1850 3009 3010", "structure_Å": "C1 0.00 0.00 1.23; C2 0.27 -1.15 2.02; H3 -0.38 -1.46 2.85; C4 1.36 -1.99 1.59; H5 2.83 -1.16 1.48; C6 1.55 -3.36 2.02; H7 0.95 -3.78 2.84; C8 2.41 -4.17 1.23; Ni(s) 1.14 0.79 0.04; Ni(s) -1.33 0.75 0.18; Ni(s) -0.19 -1.48 0.02; Ni(s) 2.38 -1.40 0.07; Ni(s) 1.04 -3.58 0.02; Ni(s) 3.66 -3.57 0.03; Ni(s) 2.38 -5.69 0.18"}}, "run_times": ["a search for a fragment's poses with the learned potential PET-MAD (72 atoms): 498 s on 16 vCPUs (Intel Xeon).", "a search for a step's saddles with the learned potential PET-MAD (72 atoms): 1,020 s on 16 vCPUs (AMD EPYC).", "rev-vdW-DF2 search for a saddle and its ends in our DFT code, with the learned potential PET-MAD choosing the steps (72 atoms): 1,786 s on 16 vCPUs (Intel Xeon).", "rev-vdW-DF2 relaxation of a slab in our DFT code (64 atoms): 78 s on 16 vCPUs (AMD EPYC).", "rev-vdW-DF2 single point on a slab in our DFT code, with a search for lower electronic states, 3 runs (64 to 72 atoms): 145 to 472 s each on 16 vCPUs (AMD EPYC, Intel Xeon).", "r²SCAN+rVV10 single point on a slab in our DFT code, with a search for lower electronic states, 2 runs (64 to 72 atoms): 411 to 550 s each on 16 vCPUs (AMD EPYC, Intel Xeon).", "optB88-vdW single point on a slab in our DFT code, with a search for lower electronic states, 2 runs (64 to 72 atoms): 158 to 190 s each on 16 vCPUs (AMD EPYC).", "RPBE single point on a slab in our DFT code, with a search for lower electronic states, 2 runs (64 to 72 atoms): 152 to 316 s each on 16 vCPUs (AMD EPYC, Intel Xeon).", "searches for saddles and their ends with a learned potential, and not DFT (72 atoms): 6 s on one shared H100.", "rev-vdW-DF2 force constants of an adsorbate by finite differences in our DFT code, 2 runs (72 atoms): 784 to 1,135 s each on 16 vCPUs (Intel Xeon)."]}